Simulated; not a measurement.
{"formula": "SrCu4TiO(PO4)4", "space_group": "P42_12", "property": "infrared spectrum", "method": {"name": "r²SCAN, from the harmonic vibrations at Γ and the Born charges, with those charges from Berry phases, and with the electronic permittivity in HSE06", "program": "dft", "known_error": "In our tests of r²SCAN on 200 measured infrared and Raman lines of 41 crystals, half of the frequencies were within 1.6% and nine in ten within 7%, soft ones worst, but no intensity was compared with a measurement; none of those tests was on a magnet."}, "notes": ["In our tests HSE06's electronic permittivity was 5% below the measured one in MnO, and 7 to 25% below PBEsol+U's in four oxides.", "By symmetry, the optical modes are 20A1 + 19B1 + 18B2, seen in Raman spectra alone; 20A2, seen in infrared spectra alone; and 41E, seen in both Raman and infrared spectra.", "Only a few kinds of bond are examined in naming a mode's motion, so it may also stretch others.", "The lines are at their harmonic, transverse frequencies. Stability away from Γ wasn't calculated. Intensities are areas, averaged over directions and for a mole of the formula as it's written. A relative one has the largest as 100, and is null where symmetry forbids the line. Brackets give the direction of the field that is absorbed. Only the main shares of the kinetic energy are given.", "The remaining notes are on the crystal's structure and ground state.", "r²SCAN can choose the wrong magnetic order, or give one to a crystal that really has none."], "caution": "The crystal's structure or ground state is in some doubt; see the notes after the results.", "structure": {"cell": {"a": 9.519, "c": 7.025}, "sites": [["Sr", "2a", 0, 0, 0], ["Cu", "8g", 0.0196, 0.2675, 0.3993], ["Ti", "2c", 0, 0.5, 0.9863], ["P", "8g", 0.1837, 0.7266, 0.744], ["O", "2c", 0, 0.5, 0.2285], ["O", "8g", 0.0956, 0.673, 0.9109], ["O", "8g", 0.1146, 0.8455, 0.2644], ["O", "8g", 0.1312, 0.6573, 0.5543], ["O", "8g", 0.1612, 0.1865, 0.2339]], "relaxed_in": "r²SCAN", "starting_structure": "a measured one from the Crystallography Open Database"}, "values": {"infrared_active_lines": 61, "strongest_line_cm-1": 1026, "its_intensity_km_per_mol": 5191, "total_intensity_km_per_mol": 21063, "highest_polar_longitudinal_frequency_cm-1": 1196, "lines": [{"frequency_cm-1": 46, "symmetry": "E (⊥ c)", "relative_intensity": 2, "raman_active": true, "kinetic_energy": "Sr 89%"}, {"frequency_cm-1": 66, "symmetry": "A1", "relative_intensity": null, "raman_active": true, "kinetic_energy": "O 53%, Cu 23%, P 23%"}, {"frequency_cm-1": 69, "symmetry": "E (⊥ c)", "relative_intensity": 0, "raman_active": true, "kinetic_energy": "O 37%, Cu 36%"}, {"frequency_cm-1": 80, "symmetry": "B1", "relative_intensity": null, "raman_active": true, "kinetic_energy": "Cu 85%"}, {"frequency_cm-1": 87, "symmetry": "E (⊥ c)", "relative_intensity": 1, "raman_active": true, "kinetic_energy": "Cu 40%, O 30%, Sr 18%"}, {"frequency_cm-1": 89, "symmetry": "B1", "relative_intensity": null, "raman_active": true, "kinetic_energy": "O 45%, P 22%, Sr 20%"}, {"frequency_cm-1": 98, "symmetry": "B2", "relative_intensity": null, "raman_active": true, "kinetic_energy": "Cu 88%"}, {"frequency_cm-1": 108, "symmetry": "E (⊥ c)", "relative_intensity": 0, "raman_active": true, "kinetic_energy": "Sr 43%, Cu 40%"}, {"frequency_cm-1": 113, "symmetry": "A2 (∥ c)", "relative_intensity": 1, "raman_active": false, "kinetic_energy": "Sr 51%, O 32%"}, {"frequency_cm-1": 115, "symmetry": "B1", "relative_intensity": null, "raman_active": true, "kinetic_energy": "Sr 73%"}, {"frequency_cm-1": 116, "symmetry": "E (⊥ c)", "relative_intensity": 0, "raman_active": true, "kinetic_energy": "Cu 50%, O 36%"}, {"frequency_cm-1": 128, "symmetry": "E (⊥ c)", "relative_intensity": 0, "raman_active": true, "kinetic_energy": "Cu 45%, O 27%"}, {"frequency_cm-1": 130, "symmetry": "A2 (∥ c)", "relative_intensity": 0, "raman_active": false, "kinetic_energy": "O 41%, Cu 30%, Sr 22%"}, {"frequency_cm-1": 137, "symmetry": "A1", "relative_intensity": null, "raman_active": true, "kinetic_energy": "Cu 89%"}, {"frequency_cm-1": 148, "symmetry": "B2", "relative_intensity": null, "raman_active": true, "kinetic_energy": "O 59%, Cu 31%"}, {"frequency_cm-1": 153, "symmetry": "A2 (∥ c)", "relative_intensity": 3, "raman_active": false, "kinetic_energy": "Cu 67%, O 17%"}, {"frequency_cm-1": 159, "symmetry": "E (⊥ c)", "relative_intensity": 0, "raman_active": true, "kinetic_energy": "O 54%, Cu 29%"}, {"frequency_cm-1": 162, "symmetry": "B1", "relative_intensity": null, "raman_active": true, "kinetic_energy": "O 73%, P 17%"}, {"frequency_cm-1": 162, "symmetry": "E (⊥ c)", "relative_intensity": 0, "raman_active": true, "kinetic_energy": "O 74%"}, {"frequency_cm-1": 164, "symmetry": "A1", "relative_intensity": null, "raman_active": true, "kinetic_energy": "O 72%, Cu 26%"}, {"frequency_cm-1": 166, "symmetry": "B2", "relative_intensity": null, "raman_active": true, "kinetic_energy": "O 61%, Cu 36%"}, {"frequency_cm-1": 172, "symmetry": "B1", "relative_intensity": null, "raman_active": true, "kinetic_energy": "Cu 72%, O 22%"}, {"frequency_cm-1": 179, "symmetry": "A1", "relative_intensity": null, "raman_active": true, "kinetic_energy": "Cu 59%, O 29%"}, {"frequency_cm-1": 181, "symmetry": "E (⊥ c)", "relative_intensity": 1, "raman_active": true, "kinetic_energy": "O 72%"}, {"frequency_cm-1": 186, "symmetry": "A2 (∥ c)", "relative_intensity": 0, "raman_active": false, "kinetic_energy": "O 91%"}, {"frequency_cm-1": 186, "symmetry": "E (⊥ c)", "relative_intensity": 0, "raman_active": true, "kinetic_energy": "O 60%, P 20%, Cu 17%"}, {"frequency_cm-1": 187, "symmetry": "B2", "relative_intensity": null, "raman_active": true, "kinetic_energy": "O 48%, Cu 29%, P 22%"}, {"frequency_cm-1": 200, "symmetry": "A2 (∥ c)", "relative_intensity": 0, "raman_active": false, "kinetic_energy": "Cu 51%, O 37%"}, {"frequency_cm-1": 207, "symmetry": "A1", "relative_intensity": null, "raman_active": true, "kinetic_energy": "Ti 45%, O 40%"}, {"frequency_cm-1": 209, "symmetry": "E (⊥ c)", "relative_intensity": 0, "raman_active": true, "kinetic_energy": "O 49%, Cu 27%"}, {"frequency_cm-1": 210, "symmetry": "B2", "relative_intensity": null, "raman_active": true, "kinetic_energy": "O 76%, P 17%"}, {"frequency_cm-1": 211, "symmetry": "B1", "relative_intensity": null, "raman_active": true, "kinetic_energy": "O 73%, P 18%"}, {"frequency_cm-1": 217, "symmetry": "E (⊥ c)", "relative_intensity": 0, "raman_active": true, "kinetic_energy": "O 76%, Cu 18%"}, {"frequency_cm-1": 223, "symmetry": "E (⊥ c)", "relative_intensity": 3, "raman_active": true, "kinetic_energy": "O 85%"}, {"frequency_cm-1": 223, "symmetry": "A1", "relative_intensity": null, "raman_active": true, "kinetic_energy": "O 86%"}, {"frequency_cm-1": 229, "symmetry": "E (⊥ c)", "relative_intensity": 0, "raman_active": true, "kinetic_energy": "O 66%, Cu 21%"}, {"frequency_cm-1": 243, "symmetry": "A2 (∥ c)", "relative_intensity": 2, "raman_active": false, "kinetic_energy": "O 43%, Ti 34%"}, {"frequency_cm-1": 244, "symmetry": "A1", "relative_intensity": null, "raman_active": true, "kinetic_energy": "O 74%"}, {"frequency_cm-1": 244, "symmetry": "B2", "relative_intensity": null, "raman_active": true, "kinetic_energy": "O 48%, Cu 38%"}, {"frequency_cm-1": 250, "symmetry": "E (⊥ c)", "relative_intensity": 0, "raman_active": true, "kinetic_energy": "O 56%, Cu 37%"}, {"frequency_cm-1": 254, "symmetry": "B1", "relative_intensity": null, "raman_active": true, "kinetic_energy": "O 57%, Cu 41%"}, {"frequency_cm-1": 265, "symmetry": "A2 (∥ c)", "relative_intensity": 2, "raman_active": false, "kinetic_energy": "O 49%, Cu 25%, Ti 19%"}, {"frequency_cm-1": 275, "symmetry": "E (⊥ c)", "relative_intensity": 3, "raman_active": true, "kinetic_energy": "O 65%, Cu 23%"}, {"frequency_cm-1": 295, "symmetry": "A2 (∥ c)", "relative_intensity": 0, "raman_active": false, "kinetic_energy": "O 68%, Cu 21%"}, {"frequency_cm-1": 296, "symmetry": "E (⊥ c)", "relative_intensity": 0, "raman_active": true, "kinetic_energy": "O 60%, Cu 28%"}, {"frequency_cm-1": 299, "symmetry": "A1", "relative_intensity": null, "raman_active": true, "kinetic_energy": "O 62%, Cu 21%"}, {"frequency_cm-1": 314, "symmetry": "E (⊥ c)", "relative_intensity": 10, "raman_active": true, "kinetic_energy": "O 65%, Cu 20%"}, {"frequency_cm-1": 315, "symmetry": "A1", "relative_intensity": null, "raman_active": true, "kinetic_energy": "O 54%, Cu 31%"}, {"frequency_cm-1": 317, "symmetry": "E (⊥ c)", "relative_intensity": 4, "raman_active": true, "kinetic_energy": "O 59%, Ti 18%"}, {"frequency_cm-1": 323, "symmetry": "B2", "relative_intensity": null, "raman_active": true, "kinetic_energy": "O 71%, P 24%"}, {"frequency_cm-1": 329, "symmetry": "B1", "relative_intensity": null, "raman_active": true, "kinetic_energy": "O 72%, P 17%"}, {"frequency_cm-1": 333, "symmetry": "A2 (∥ c)", "relative_intensity": 0, "raman_active": false, "kinetic_energy": "O 57%, Cu 32%"}, {"frequency_cm-1": 335, "symmetry": "E (⊥ c)", "relative_intensity": 0, "raman_active": true, "kinetic_energy": "O 48%, Cu 25%, Ti 16%"}, {"frequency_cm-1": 345, "symmetry": "B1", "relative_intensity": null, "raman_active": true, "kinetic_energy": "O 80%, Cu 16%"}, {"frequency_cm-1": 348, "symmetry": "B2", "relative_intensity": null, "raman_active": true, "kinetic_energy": "O 77%, Cu 15%"}, {"frequency_cm-1": 348, "symmetry": "E (⊥ c)", "relative_intensity": 0, "raman_active": true, "kinetic_energy": "O 70%, Cu 18%"}, {"frequency_cm-1": 376, "symmetry": "B2", "relative_intensity": null, "raman_active": true, "kinetic_energy": "O 75%, Cu 18%"}, {"frequency_cm-1": 378, "symmetry": "B1", "relative_intensity": null, "raman_active": true, "kinetic_energy": "O 92%"}, {"frequency_cm-1": 394, "symmetry": "B1", "relative_intensity": null, "raman_active": true, "kinetic_energy": "O 79%"}, {"frequency_cm-1": 404, "symmetry": "B2", "relative_intensity": null, "raman_active": true, "kinetic_energy": "O 66%, Cu 25%"}, {"frequency_cm-1": 405, "symmetry": "E (⊥ c)", "relative_intensity": 0, "raman_active": true, "kinetic_energy": "O 88%"}, {"frequency_cm-1": 410, "symmetry": "E (⊥ c)", "relative_intensity": 0, "raman_active": true, "kinetic_energy": "O 88%"}, {"frequency_cm-1": 410, "symmetry": "A2 (∥ c)", "relative_intensity": 5, "raman_active": false, "kinetic_energy": "O 91%"}, {"frequency_cm-1": 425, "symmetry": "A1", "relative_intensity": null, "raman_active": true, "kinetic_energy": "O 83%"}, {"frequency_cm-1": 441, "symmetry": "E (⊥ c)", "relative_intensity": 2, "raman_active": true, "kinetic_energy": "O 51%, Ti 32%"}, {"frequency_cm-1": 444, "symmetry": "A1", "relative_intensity": null, "raman_active": true, "kinetic_energy": "O 67%"}, {"frequency_cm-1": 447, "symmetry": "E (⊥ c)", "relative_intensity": 33, "raman_active": true, "kinetic_energy": "O 61%, Ti 25%"}, {"frequency_cm-1": 448, "symmetry": "A2 (∥ c)", "relative_intensity": 1, "raman_active": false, "kinetic_energy": "O 61%, P 25%"}, {"frequency_cm-1": 475, "symmetry": "A2 (∥ c)", "relative_intensity": 1, "raman_active": false, "kinetic_energy": "O 95%"}, {"frequency_cm-1": 514, "symmetry": "B1", "relative_intensity": null, "raman_active": true, "kinetic_energy": "O 62%, P 33%"}, {"frequency_cm-1": 515, "symmetry": "E (⊥ c)", "relative_intensity": 0, "raman_active": true, "kinetic_energy": "O 83%"}, {"frequency_cm-1": 528, "symmetry": "E (⊥ c)", "relative_intensity": 9, "raman_active": true, "kinetic_energy": "O 71%, P 25%"}, {"frequency_cm-1": 528, "symmetry": "B2", "relative_intensity": null, "raman_active": true, "kinetic_energy": "O 73%, P 27%"}, {"frequency_cm-1": 543, "symmetry": "E (⊥ c)", "relative_intensity": 0, "raman_active": true, "kinetic_energy": "O 75%, P 23%"}, {"frequency_cm-1": 546, "symmetry": "A1", "relative_intensity": null, "raman_active": true, "kinetic_energy": "O 87%"}, {"frequency_cm-1": 552, "symmetry": "B1", "relative_intensity": null, "raman_active": true, "kinetic_energy": "O 80%"}, {"frequency_cm-1": 555, "symmetry": "A1", "relative_intensity": null, "raman_active": true, "kinetic_energy": "O 74%, P 25%"}, {"frequency_cm-1": 555, "symmetry": "E (⊥ c)", "relative_intensity": 0, "raman_active": true, "kinetic_energy": "O 86%"}, {"frequency_cm-1": 556, "symmetry": "A2 (∥ c)", "relative_intensity": 0, "raman_active": false, "kinetic_energy": "O 76%, P 20%"}, {"frequency_cm-1": 564, "symmetry": "B2", "relative_intensity": null, "raman_active": true, "kinetic_energy": "O 92%"}, {"frequency_cm-1": 583, "symmetry": "A1", "relative_intensity": null, "raman_active": true, "kinetic_energy": "O 82%, P 18%"}, {"frequency_cm-1": 584, "symmetry": "B1", "relative_intensity": null, "raman_active": true, "kinetic_energy": "O 77%, P 20%"}, {"frequency_cm-1": 586, "symmetry": "A2 (∥ c)", "relative_intensity": 9, "raman_active": false, "kinetic_energy": "O 76%, P 20%"}, {"frequency_cm-1": 600, "symmetry": "E (⊥ c)", "relative_intensity": 1, "raman_active": true, "kinetic_energy": "O 71%, P 19%"}, {"frequency_cm-1": 615, "symmetry": "B2", "relative_intensity": null, "raman_active": true, "kinetic_energy": "O 83%, P 17%"}, {"frequency_cm-1": 620, "symmetry": "E (⊥ c)", "relative_intensity": 7, "raman_active": true, "kinetic_energy": "O 82%"}, {"frequency_cm-1": 633, "symmetry": "A2 (∥ c)", "relative_intensity": 3, "raman_active": false, "kinetic_energy": "O 75%, P 20%"}, {"frequency_cm-1": 648, "symmetry": "B1", "relative_intensity": null, "raman_active": true, "kinetic_energy": "O 82%, P 17%"}, {"frequency_cm-1": 651, "symmetry": "E (⊥ c)", "relative_intensity": 4, "raman_active": true, "kinetic_energy": "O 75%, P 19%"}, {"frequency_cm-1": 657, "symmetry": "A1", "relative_intensity": null, "raman_active": true, "kinetic_energy": "O 77%, P 19%"}, {"frequency_cm-1": 659, "symmetry": "E (⊥ c)", "relative_intensity": 6, "raman_active": true, "kinetic_energy": "O 75%, P 17%"}, {"frequency_cm-1": 676, "symmetry": "B2", "relative_intensity": null, "raman_active": true, "kinetic_energy": "O 84%"}, {"frequency_cm-1": 833, "symmetry": "A1", "relative_intensity": null, "raman_active": true, "kinetic_energy": "O 71%, Ti 27%"}, {"frequency_cm-1": 834, "symmetry": "A2 (∥ c)", "relative_intensity": 51, "raman_active": false, "kinetic_energy": "O 70%, Ti 26%"}, {"frequency_cm-1": 907, "symmetry": "B1", "relative_intensity": null, "raman_active": true, "kinetic_energy": "O 74%, P 26%", "motion": "stretches P–O"}, {"frequency_cm-1": 917, "symmetry": "B2", "relative_intensity": null, "raman_active": true, "kinetic_energy": "O 68%, P 32%", "motion": "stretches P–O"}, {"frequency_cm-1": 932, "symmetry": "E (⊥ c)", "relative_intensity": 4, "raman_active": true, "kinetic_energy": "O 72%, P 27%", "motion": "stretches P–O"}, {"frequency_cm-1": 933, "symmetry": "E (⊥ c)", "relative_intensity": 7, "raman_active": true, "kinetic_energy": "O 75%, P 25%", "motion": "stretches P–O"}, {"frequency_cm-1": 953, "symmetry": "A1", "relative_intensity": null, "raman_active": true, "kinetic_energy": "O 77%, P 22%", "motion": "stretches P–O"}, {"frequency_cm-1": 963, "symmetry": "A2 (∥ c)", "relative_intensity": 8, "raman_active": false, "kinetic_energy": "O 90%", "motion": "stretches P–O"}, {"frequency_cm-1": 968, "symmetry": "B1", "relative_intensity": null, "raman_active": true, "kinetic_energy": "O 83%, P 17%", "motion": "stretches P–O"}, {"frequency_cm-1": 970, "symmetry": "B2", "relative_intensity": null, "raman_active": true, "kinetic_energy": "O 83%, P 17%", "motion": "stretches P–O"}, {"frequency_cm-1": 984, "symmetry": "E (⊥ c)", "relative_intensity": 1, "raman_active": true, "kinetic_energy": "O 82%, P 17%", "motion": "stretches P–O"}, {"frequency_cm-1": 987, "symmetry": "E (⊥ c)", "relative_intensity": 39, "raman_active": true, "kinetic_energy": "O 81%, P 19%", "motion": "stretches P–O"}, {"frequency_cm-1": 1002, "symmetry": "A1", "relative_intensity": null, "raman_active": true, "kinetic_energy": "O 82%, P 17%", "motion": "stretches P–O"}, {"frequency_cm-1": 1021, "symmetry": "A2 (∥ c)", "relative_intensity": 3, "raman_active": false, "kinetic_energy": "O 60%, P 40%", "motion": "stretches P–O"}, {"frequency_cm-1": 1021, "symmetry": "B1", "relative_intensity": null, "raman_active": true, "kinetic_energy": "O 66%, P 34%", "motion": "stretches P–O"}, {"frequency_cm-1": 1025, "symmetry": "B2", "relative_intensity": null, "raman_active": true, "kinetic_energy": "O 68%, P 32%", "motion": "stretches P–O"}, {"frequency_cm-1": 1026, "symmetry": "E (⊥ c)", "relative_intensity": 100, "raman_active": true, "kinetic_energy": "O 62%, P 38%", "motion": "stretches P–O"}, {"frequency_cm-1": 1031, "symmetry": "E (⊥ c)", "relative_intensity": 20, "raman_active": true, "kinetic_energy": "O 65%, P 34%", "motion": "stretches P–O"}, {"frequency_cm-1": 1032, "symmetry": "A1", "relative_intensity": null, "raman_active": true, "kinetic_energy": "O 57%, P 43%", "motion": "stretches P–O"}, {"frequency_cm-1": 1047, "symmetry": "A2 (∥ c)", "relative_intensity": 24, "raman_active": false, "kinetic_energy": "O 71%, P 28%", "motion": "stretches P–O"}, {"frequency_cm-1": 1068, "symmetry": "E (⊥ c)", "relative_intensity": 8, "raman_active": true, "kinetic_energy": "O 59%, P 41%", "motion": "stretches P–O"}, {"frequency_cm-1": 1084, "symmetry": "E (⊥ c)", "relative_intensity": 4, "raman_active": true, "kinetic_energy": "O 59%, P 41%", "motion": "stretches P–O"}, {"frequency_cm-1": 1087, "symmetry": "B1", "relative_intensity": null, "raman_active": true, "kinetic_energy": "O 59%, P 41%", "motion": "stretches P–O"}, {"frequency_cm-1": 1121, "symmetry": "B2", "relative_intensity": null, "raman_active": true, "kinetic_energy": "O 58%, P 42%", "motion": "stretches P–O"}, {"frequency_cm-1": 1139, "symmetry": "A1", "relative_intensity": null, "raman_active": true, "kinetic_energy": "O 65%, P 35%", "motion": "stretches P–O"}, {"frequency_cm-1": 1161, "symmetry": "A2 (∥ c)", "relative_intensity": 16, "raman_active": false, "kinetic_energy": "O 63%, P 37%", "motion": "stretches P–O"}]}, "ground_state": {"method": "r²SCAN", "program": "dft", "energy_above_hull_meV_per_atom": 0, "magnetic_order": "antiferromagnetic"}, "notes_on_the_results": {"notes": ["The Born charges, as means over directions and each element's atoms, are 2.78 for Sr, 1.94 for Cu, 4.52 for Ti, 3.93 for P and −1.81 for O. A line's dipole needn't follow from the mean Born charges, since their principal values run from 1.32 to 2.67 for Cu and from −3.90 to −0.97 for O.", "The remaining notes are on the crystal's structure and ground state.", "Without a U, the gap in r²SCAN of a compound with moments on an open d shell can be several times too narrow."]}, "run_times": {"this_property": ["r²SCAN finite-difference Γ-point phonons with their ground state (54 atoms, 24 k-points, spin-polarised): 34 min on 16 vCPUs (AMD EPYC).", "r²SCAN single point with Berry-phase polarisation, 45 runs (54 atoms, 36 k-points, spin-polarised): 34 to 89 s each on 16 vCPUs, summing to 42 min.", "HSE06 single point (54 atoms, 8 k-points, spin-polarised): 1.8 min on 16 vCPUs (AMD EPYC).", "HSE06 DFPT permittivity and Born charges with their ground state (54 atoms, 8 k-points, further k-points of its own for the field's response, spin-polarised): 16 min on 32 vCPUs (AMD EPYC).", "Together these used 29 vCPU-hours."]}}